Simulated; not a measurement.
{"formula": "InAlN2", "space_group": "I-42d", "property": "point defect", "of": {"defect": "interstitial H"}, "method": {"name": "r²SCAN supercell at one k-point, searched from several starting structures in PBEsol, corrected for its size, and set against HSE06's band edges", "program": "VASP 6.6.1, with our DFT code for the band edges and the permittivity, and pydefect 0.10.1 for the correction", "known_error": "Hydrogen's levels were 0.07 eV from measured ones on average in eight semiconductors; formation energies were 0.5 eV off for Schottky and Frenkel pairs, nearly all in halides, and a like calculation of neutral oxygen vacancies was 0.8 eV off."}, "notes": ["Charges from +1 to −1 were calculated, in a supercell of 80 atoms whose images lie 10.3 Å apart. There, at one mean-value k-point, away from Γ, VASP relaxed ten defect structures with PBEsol, and then, with r²SCAN, the best at each charge that the defect held. A relaxation stops, often at its first step in the second functional, once it is predicted to gain under 4 meV more in the first or 8 meV in the second, and that gain is counted. One that runs out of steps may have up to 50 meV left. The size correction (after Kumagai and Oba) uses a static permittivity of 10.1 to 10.4 by axis.", "Only its likeliest places were calculated, so a lower one may have been missed. Only the nearest neighbours are listed, so longer bonds may be left out. HSE06 often makes so wide a gap too narrow, by a few tenths of an eV or, in the widest, by over 2 eV, so levels may lie further from one edge or both than is given, and one just inside the true gap may be missed. The edges' error also passes into the formation energies of charged states, and of those with a shallow or localised carrier.", "The remaining notes are on the crystal's structure and ground state.", "The gap in r²SCAN is typically 20 to 30% too narrow, by our tests."], "structure": {"cell": {"a": 4.707, "c": 9.184}, "sites": [["In", "4a", 0, 0, 0], ["Al", "4b", 0, 0, 0.5], ["N", "8d", 0.2985, 0.25, 0.125]], "relaxed_in": "r²SCAN", "starting_structure": "a calculated one from the Alexandria database"}, "values": {"host_band_gap_eV": 2.54, "stable_charges": [1, 0], "transition_levels": [{"charges": "+1/0", "above_valence_band_eV": 2.51, "below_conduction_band_eV": 0.03, "kind": "shallow donor"}], "formation_energy_with_fermi_level_at_valence_band_top_eV": {"+1": -0.51, "0": 2.0, "-1": 5.22}, "formation_energy_with_fermi_level_in_mid_gap_eV": 0.76, "growth_for_these_energies": {"favours_the_defect": "most", "chemical_potentials_from_elements_at_0_K_eV": {"H": -0.71}, "in_equilibrium_with": ["H₂ gas at 1000 K and 1 bar"]}}, "ground_state": {"method": "r²SCAN", "program": "our DFT code", "energy_above_hull_meV_per_atom": 35, "magnetic_order": "none"}, "notes_on_the_results": {"notes": ["Aligned by the mean electrostatic potential, HSE06's valence-band top lies 0.59 eV below r²SCAN's, and its conduction-band bottom 0.11 eV above r²SCAN's, whose gap is 1.84 eV with the supercell's settings. Unless it is said below, a deep level stays put while those edges move, so its depth changes by that edge's shift.", "The level (+1/0) is shallow: no deeper state of its electron was found by a search that began in PBEsol, and a hydrogen-like model with a calculated band mass of 0.21 free-electron masses binds it by roughly 0.028 eV. No negative state was found to be stable in the gap (though the crossing (+1/−1) lies only 0.33 eV inside the conduction band).", "At a charge of +1, it has 1 N at 1.05 Å.", "At a charge of −1 it or the atoms near it can rearrange, but the best such structure that was found misses being stable by 0.69 eV where it comes nearest: it has 2 Al at 1.93 Å, 2 In at 1.94 Å and 1 N at 2.26 Å.", "H₂ is taken as no richer than at 1000 K and 1 bar, and all else is at 0 K. With the Fermi level less than 0.51 eV above the valence-band top its energy is below zero, so it would form until it had pushed the Fermi level back.", "The remaining notes are on the crystal's structure and ground state.", "Another structure of this formula, one from the Materials Project in space group Pna2_1, lies 22 meV per atom below the crystal."]}, "run_times": {"this_property": ["Our DFT code, r²SCAN single point (8 atoms, 5×5×5 k-mesh): 5 s on 4 vCPUs (AMD EPYC).", "Our DFT code, HSE06 single point (8 atoms, 5×5×5 k-mesh): 16 s on 16 vCPUs (AMD EPYC).", "Our DFT code, r²SCAN single point with band energies (8 atoms, 6×6×6 k-mesh, bands at 4 k-points): 7 s on 4 vCPUs (AMD EPYC).", "Our DFT code, r²SCAN DFPT Γ-point phonons, permittivity and Born charges with their ground state (8 atoms, 128 k-points, further k-points of its own for the field's response): 21 s on 16 vCPUs (AMD EPYC).", "pydefect, finite-size charge corrections, 10 runs: 2 s each on 4 vCPUs (AMD EPYC), summing to 20 s.", "Its runs, timed or not, include those on the perfect crystal, and any on an element, but not those behind its hull of competing phases."]}}